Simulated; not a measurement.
{"formula": "YIr2In7", "space_group": "I4/mmm", "property": "plasma frequency and Fermi velocity", "method": {"name": "r²SCAN", "program": "The DFT code and BoltzTraP2 26.3.1", "known_error": "In our tests on 28 metals, its plasma frequencies missed the measured ones by 13% in the median and were mostly too high, most of all in the magnets Fe and FeSn, at 1.7 and 2.6 times the measured."}, "notes": ["BoltzTraP2 interpolated the bands from 1425 irreducible k-points. The sums over the Fermi surface are at 300 K, without spin–orbit coupling. The plasma frequency is Drude's, unscreened. All electrons are taken to have one mean free path λ, which isn't calculated. Correlations that make electrons heavier are left out."], "values": {"plasma_frequency_eV": 4.95, "rms_fermi_velocity_1e5_m_per_s": 6.71, "resistivity_times_mean_free_path_1e-16_ohm_m2": 14.3, "lowest_plasma_frequency_eV": 4.46, "highest_plasma_frequency_eV": 5.17, "resistivity_times_mean_free_path_along_best_axis_1e-16_ohm_m2": 13.3, "resistivity_times_mean_free_path_along_worst_axis_1e-16_ohm_m2": 16.9}, "structure": {"cell": {"a": 4.562, "c": 21.715}, "sites": [["Y", "2a", 0, 0, 0], ["Ir", "4e", 0, 0, 0.1728], ["In", "2b", 0, 0, 0.5], ["In", "4d", 0, 0.5, 0.25], ["In", "8g", 0, 0.5, 0.1078]], "relaxed_in": "r²SCAN", "starting_structure": "a calculated one, made by putting other elements into a structure from the Materials Project or the Crystallography Open Database and relaxing it with the learned potential PET-OMat"}, "ground_state": {"method": "r²SCAN", "program": "dft", "energy_above_hull_meV_per_atom": 12, "magnetic_order": "none"}, "notes_on_the_results": {"notes": ["The plasma frequency is 5.17 eV in the ab plane and 4.46 along c, with a root mean square of 4.95. On their own k-mesh, these sums have 0.47 states per eV and atom at the Fermi level.", "The resistivity times λ is 13.3 × 10⁻¹⁶ Ω m² in the ab plane and 16.9 along c, with a harmonic mean of 14.3."]}, "run_times": {"this_property": ["r²SCAN single point with band energies (10 atoms, 243 k-points, bands at 46 k-points): 15 s on 4 vCPUs (AMD EPYC).", "r²SCAN single point with band energies, 8 runs (10 atoms, 243 k-points): from 9 s (bands at 108 k-points) to 38 s (bands at 1,425 k-points) on 16 vCPUs (AMD EPYC), summing to 2.5 min.", "BoltzTraP2, band interpolation and Boltzmann transport, 5 runs (10 atoms, 7 bands): from 6 s (46 irreducible k-points) to 16 s (1,425 irreducible k-points) on 4 vCPUs (AMD EPYC), summing to 48 s.", "Together these used 44 vCPU-minutes."]}}